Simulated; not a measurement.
{"formula": "Zr8C3ON4", "space_group": "R-3m", "property": "plasma frequency and Fermi velocity", "method": {"name": "r²SCAN", "program": "The DFT code and BoltzTraP2 26.3.1", "known_error": "In our tests on 28 metals, its plasma frequencies missed the measured ones by 13% in the median and were mostly too high, most of all in the magnets Fe and FeSn, at 1.7 and 2.6 times the measured."}, "notes": ["BoltzTraP2 interpolated the bands from 2045 irreducible k-points. The sums over the Fermi surface are at 300 K, without spin–orbit coupling. The plasma frequency is Drude's, unscreened. All electrons are taken to have one mean free path λ, which isn't calculated. Correlations that make electrons heavier are left out."], "structure": {"cell": {"a": 6.562, "c": 16.024}, "sites": [["Zr", "6c", 0, 0, 0.2495], ["Zr", "18h", 0.1614, 0.8386, 0.0826], ["C", "9d", 0.5, 0, 0.5], ["O", "3b", 0, 0, 0.5], ["N", "3a", 0, 0, 0], ["N", "9e", 0.5, 0, 0]], "relaxed_in": "r²SCAN", "starting_structure": "a calculated one from the Alexandria database"}, "values": {"plasma_frequency_eV": 5.19, "rms_fermi_velocity_1e5_m_per_s": 7.02, "resistivity_times_mean_free_path_1e-16_ohm_m2": 13.6, "lowest_plasma_frequency_eV": 4.97, "highest_plasma_frequency_eV": 5.61, "resistivity_times_mean_free_path_along_best_axis_1e-16_ohm_m2": 11.7, "resistivity_times_mean_free_path_along_worst_axis_1e-16_ohm_m2": 14.8}, "ground_state": {"method": "r²SCAN", "program": "dft", "energy_above_hull_meV_per_atom": 20, "magnetic_order": "none"}, "notes_on_the_results": {"notes": ["The plasma frequency is 4.97 eV in the ab plane and 5.61 along c, with a root mean square of 5.19. On their own k-mesh, these sums have 0.26 states per eV and atom at the Fermi level.", "The resistivity times λ is 14.8 × 10⁻¹⁶ Ω m² in the ab plane and 11.7 along c, with a harmonic mean of 13.6."]}, "run_times": {"this_property": ["r²SCAN single point with band energies, 10 runs (16 atoms, 6×6×6 k-mesh): from 8 s (bands at 44 k-points) to 38 s (bands at 1,023 k-points) on 16 vCPUs (AMD EPYC), summing to 3.8 min.", "BoltzTraP2, band interpolation and Boltzmann transport, 5 runs (16 atoms, 5 bands): from 5 s (44 irreducible k-points) to 26 s (2,045 irreducible k-points) on 4 vCPUs (AMD EPYC), summing to 51 s.", "Together these used 64 vCPU-minutes."]}}